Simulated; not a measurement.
{"material": "amorphous As₄₁Ge₂₉Te₃₀", "nominal_atomic_percent": {"As": 41.0, "Ge": 29.0, "Te": 30.0}, "how_its_cells_were_made": "A learned potential (a NEP) cooled 6 melts of about 100 atoms (starting temperature 1200 K) at 0.7 K/ps, under 0.3 GPa, and another, PET-MAD, annealed them. VASP, in r²SCAN+rVV10 without spin, then relaxed each glass's atoms and volume at 0 K. The melts were cooled under a load, which was chosen to bring six trial glasses near their measured densities. So fast a quench leaves more disorder than a real glass has, and the composition may really crystallise or unmix.", "cell": "Number 5 of 6. One cell's values scatter about the glass's.", "atoms_in_the_cell": {"As": 40, "Ge": 28, "Te": 29}, "structure": {"method": "A learned potential's quench, last relaxed in r²SCAN+rVV10 by our DFT code.", "cubic_cell_side_angstrom": 13.951, "positions_angstrom": {"As": [[8.35, 10.24, 10.52], [9.33, 2.04, 5.63], [2.21, 12.48, 4.01], [11.37, 0.77, 12.47], [2.08, 10.1, 3.38], [6.61, 3.86, 6.82], [9.05, 3.75, 7.4], [10.65, 2.68, 11.01], [9.84, 6.76, 11.38], [13.48, 3.15, 9.83], [1.46, 4.06, 5.35], [7.05, 12.15, 11.53], [12.45, 2.4, 0.87], [3.81, 1.61, 4.47], [3.71, 13.72, 10.13], [12.22, 6.68, 5.07], [11.27, 4.65, 4.01], [7.58, 3.45, 4.57], [0.76, 6.5, 5.08], [8.98, 13.71, 8.56], [3.18, 3.3, 11.18], [0.68, 7.03, 7.53], [6.36, 10.78, 3.66], [1.37, 13.75, 11.06], [13.64, 5.5, 10.38], [9.14, 0.47, 13.61], [5.86, 1.6, 7.44], [2.46, 1.42, 2.38], [4.69, 11.55, 0.76], [3.68, 4.08, 4.06], [7.79, 0.31, 6.48], [7.29, 8.87, 0.05], [4.79, 9.87, 9.17], [6.72, 6.91, 3.3], [6.47, 8.62, 10.52], [3.35, 3.58, 1.64], [3.38, 10.54, 12.87], [9.04, 12.22, 0.87], [10.5, 10.24, 0.4], [3.87, 12.11, 5.89]], "Ge": [[6.56, 9.49, 5.78], [0.25, 12.79, 5.54], [8.97, 2.1, 9.28], [1.97, 12.58, 13.13], [12.2, 6.29, 7.56], [7.01, 11.28, 13.79], [10.82, 11.02, 6.93], [3.48, 0.01, 0.59], [4.92, 5.33, 10.04], [5.07, 7.91, 12.81], [10.7, 5.85, 1.93], [9.31, 9.0, 12.51], [2.7, 12.79, 8.04], [11.24, 4.38, 13.93], [5.82, 3.19, 1.2], [10.04, 9.32, 3.63], [10.27, 7.45, 8.92], [1.85, 5.39, 11.57], [12.02, 5.92, 12.18], [4.69, 11.57, 10.98], [2.91, 9.82, 5.68], [12.33, 11.21, 13.07], [7.76, 9.04, 2.53], [4.38, 9.87, 2.58], [11.44, 13.02, 2.77], [1.88, 2.87, 9.06], [0.82, 9.43, 6.98], [13.4, 7.37, 13.53]], "Te": [[6.47, 11.27, 7.74], [12.9, 10.38, 5.3], [1.11, 10.98, 9.03], [10.15, 1.42, 1.97], [11.4, 13.59, 7.6], [13.87, 12.46, 0.83], [1.51, 5.91, 0.12], [3.09, 7.39, 10.43], [12.92, 0.67, 4.21], [6.24, 1.48, 3.38], [3.07, 4.52, 7.44], [8.17, 5.84, 1.34], [6.47, 2.01, 9.96], [1.13, 0.81, 7.45], [12.48, 3.66, 7.43], [11.68, 9.6, 9.2], [8.98, 3.59, 12.82], [8.91, 8.24, 5.88], [1.35, 1.95, 12.67], [4.57, 7.84, 6.17], [13.45, 3.99, 2.78], [5.85, 5.4, 12.57], [13.95, 9.42, 12.02], [5.56, 1.12, 13.48], [7.0, 6.68, 8.85], [4.5, 7.3, 1.91], [11.62, 12.61, 10.96], [12.36, 7.95, 1.87], [9.57, 11.85, 4.52]]}}, "density": {"method": "The volume that VASP's r²SCAN+rVV10 gave after the learned potential's quench.", "known_error": "It was about 4% under the measured density in 32 chalcogenide glasses and films.", "g_per_cm3": 5.34}, "thermal_conductivity": {"method": "Calculated by the harmonic theory of Allen and Feldman, in r²SCAN+rVV10 without spin, by our plane-wave PAW DFT code. That relaxed the cell's atoms again at its volume, to 0.003 eV/Å, and found its force constants by perturbation theory, at 300 eV and Γ. They were interpolated to 4×4×4 wavevectors. The long-ranged forces of the Born charges are left out in this cell, where the filled and empty levels at that k-point, which may be a defect's, lie within 0.5 eV, and the levels there are smeared by 0.05 eV. A mode's diffusivity sums its couplings to the others by the heat flux, and we gave that sum's delta function a Gaussian's standard deviation of 0.43 meV, which is four spacings of the lower half of the modes. The modes have Bose–Einstein statistics, and the structure is frozen at every temperature. Anharmonicity, the long free paths of sound waves, any electrons' heat and a film's interfaces are left out.", "known_error": "It usually reads low, and it failed its check on changes. For about 35 chalcogenide glasses and films at room temperature, it gave a median of about 0.75 of the measured value, and 0.6 to 1.15 for eight in ten. Most bulk selenides read about 0.7, as did Ge₂Sb₂Te₅, the best-measured film, while one laboratory's films and two Te-rich glasses mostly read high. It followed the changes among bulk Ge–Ga–Se glasses, but among like tellurides it did worse than assuming none. Other temperatures are unchecked, and many such glasses soften or crystallise below 600 K.", "at_300_k_w_per_m_k": 0.169, "along_x_y_and_z_at_300_k_w_per_m_k": [0.165, 0.152, 0.19], "by_temperature_w_per_m_k": {"100 K": 0.153, "150 K": 0.163, "200 K": 0.166, "250 K": 0.168, "300 K": 0.169, "400 K": 0.17, "500 K": 0.171, "600 K": 0.171}}, "run_times": ["r²SCAN+rVV10 relaxation, perturbation theory and Allen–Feldman sums in our DFT code (97 atoms): 790 s on 16 vCPUs (AMD EPYC)."]}